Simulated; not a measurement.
{"formula": "In2AsP", "space_group": "I-42d", "property": "point defect", "of": {"defect": "interstitial H"}, "method": {"name": "DD-RSH-CAM supercell at one k-point, with the atoms held where r²SCAN+rVV10 left them after a search in PBEsol, and corrected for its size", "program": "VASP 6.6.1, with our DFT code for the band gap and the permittivities, and pydefect 0.10.1 for the correction", "known_error": "Hydrogen's levels were 0.13 eV from measured ones on average in eight semiconductors."}, "notes": ["Charges from +1 to −1 were calculated, in a supercell of 48 atoms whose images lie 11.2 Å apart. There, at one mean-value k-point, away from Γ, VASP relaxed twelve defect structures with PBEsol, and then, with r²SCAN+rVV10, the best at each charge that the defect held. A relaxation stops, often at its first step in the second functional, once it is predicted to gain under 4 meV more in the first or 8 meV in the second, and that gain is counted. One that runs out of steps may have up to 50 meV left. The size correction (after Kumagai and Oba) uses a static permittivity of 13.9.", "Only its likeliest places were calculated, so a lower one may have been missed. Only the nearest neighbours are listed, so longer bonds may be left out.", "A shallow level's depth isn't the hybrid's own, since the model takes its mass and permittivity from the study in r²SCAN."], "caution": "The crystal's structure or ground state is in some doubt; see the notes after the results.", "structure": {"cell": {"a": 5.984, "c": 11.958}, "sites": [["In", "8d", 0.2606, 0.25, 0.125], ["As", "4a", 0, 0, 0], ["P", "4b", 0, 0, 0.5]], "relaxed_in": "r²SCAN+rVV10", "starting_structure": "a calculated one from the Alexandria database"}, "values": {"host_band_gap_eV": 0.97, "stable_charges": [1, 0], "transition_levels": [{"charges": "+1/0", "above_valence_band_eV": 0.97, "below_conduction_band_eV": 0.0, "kind": "shallow donor"}]}, "ground_state": {"method": "r²SCAN+rVV10", "program": "our DFT code", "energy_above_hull_meV_per_atom": 2, "magnetic_order": "none"}, "notes_on_the_results": {"notes": ["VASP then ran DD-RSH-CAM on three of the defect's structures and on the perfect cell, with the atoms held. Those are the states that were stable in r²SCAN or might become so, and the hybrid hasn't tested any other charge. The valence-band top is the perfect cell's highest level, moved by r²SCAN's step from its k-point to the true top, and the gap of 1.0 eV is DD-RSH-CAM's by our DFT code. DD-RSH-CAM's share of exact exchange falls from 100% at short range to 9% at long range, which is the inverse of the crystal's electronic permittivity, and is half way between at 0.4 Å.", "As the Fermi level rises through the gap, the defect's charge goes from +1 to 0. (+1/0) is shallow: no deeper state of its electron was found, and a hydrogen-like model with a calculated band mass of 0.069 free-electron masses binds it by under 0.01 eV. No negative state was found to be stable in the gap (though the crossing (+1/−1) lies only 0.22 eV inside the conduction band).", "Counting from the valence-band top, the study from r²SCAN+rVV10's energies, in HSE06's gap of 0.9 eV, has (+1/0) shallow, under 0.01 eV from the conduction-band bottom by a hydrogen-like model.", "At a charge of +1, it has 1 P at 1.41 Å.", "The remaining notes are on the crystal's structure and ground state.", "At its size, the gap in r²SCAN+rVV10 is typically 20 to 40% too narrow, by our tests, and can be under half the real one."]}, "run_times": {"this_property": ["Our DFT code, r²SCAN DFPT permittivity and Born charges with their ground state (8 atoms, 200 k-points, further k-points of its own for the field's response): 31 s on 16 vCPUs (AMD EPYC).", "Our DFT code, RPA@r²SCAN dielectric matrix at one q-point with its ground state (8 atoms, 4 k-points, 893 empty bands, 150 eV screening cutoff): 21 s on 16 vCPUs (AMD EPYC).", "Our DFT code, DD-RSH-CAM single point (8 atoms, 75 k-points): 63 s on 16 vCPUs (Intel Xeon).", "Our DFT code, r²SCAN single point, 2 runs (8 atoms): 8 s (75 k-points) and 11 s (200 k-points) on 4 vCPUs (AMD EPYC).", "Our DFT code, r²SCAN single point with band energies, 3 runs (8 atoms): from 8 s (147 k-points, bands at 3 k-points) to 22 s (147 k-points, bands at 70 k-points) on 4 vCPUs (AMD EPYC), summing to 42 s.", "Our DFT code, HSE06 single point (8 atoms, 75 k-points): 27 s on 16 vCPUs (AMD EPYC).", "Our DFT code, r²SCAN DFPT Γ-point phonons, permittivity and Born charges with their ground state (8 atoms, 200 k-points, further k-points of its own for the field's response): 44 s on 16 vCPUs (AMD EPYC).", "pydefect, finite-size charge corrections, 16 runs: 2 to 3 s each on 4 vCPUs, summing to 33 s.", "Its runs, timed or not, include those on the perfect crystal, and the semilocal search for the defect's structures."]}}